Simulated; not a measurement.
{"formula": "YGeF7", "space_group": "P2_1", "property": "spontaneous polarisation and its reversal", "method": {"name": "r²SCAN, by the Berry phase along a path from a relaxed non-polar structure, at 0 K", "program": "The DFT code, with our own scripts for that structure, the path, the branch and the barrier", "known_error": "In our tests on 22 ferroelectric phases, the polarisation at 0 K was typically 28% from the one measured at finite temperature and usually too high, by half or more in all five with barriers under 5 meV per atom. At worst it was 6.6 times the measured one in SrBi₂Ta₂O₉ and 3.5 times in Sn₂P₂S₆, or 1.9 and 2.3 times other published values, which we took up only after seeing those misses. No measurement tests the barrier or the field."}, "notes": ["The polarisation is the change from the reference, a non-polar structure halfway to the reversed crystal, on the one branch that the Berry phase follows over 6 points of a path from there to the crystal, which are interpolated and not relaxed. It is the charge that this route carries, and one that moves other atoms, or turns whole molecules, can give another size or the opposite sign.", "The reference was relaxed with its symmetry held, and is given with its own axes, origin and order of sites.", "The reference is the top of the path. Another route could be easier.", "The ideal field comes from the path's steepest slope of the energy against the polarisation, with the whole crystal turning over at once. Real crystals switch at far lower fields, by moving the walls between domains, if they don't break down first.", "Of six far references that were found, DFT was given only the one that a learned potential, PET-OMat, chose after relaxing each itself. No value here is the potential's.", "References were sought only in the crystal's primitive cell. An antipolar order that needs a larger cell wasn't tried, and could lie far lower, even below the crystal.", "The remaining notes are on the crystal's structure and ground state.", "The gap of a halide in r²SCAN is typically 25 to 35% too narrow, by our tests."], "caution": "Some of these results are doubtful; see the notes after them.", "values": {"spontaneous_polarisation_μC_per_cm2": 1.2, "switching_barrier_upper_bound_meV_per_atom": 4.5, "polar_well_depth_upper_bound_meV_per_atom": 4.5, "ideal_switching_field_upper_bound_MV_per_cm": 77.2, "its_components_along_the_axes_μC_per_cm2": {"b": 1.2}, "quanta_between_branches_μC_per_cm2": {"b": 35.9}, "shifts_along_the_polarisation_Å": {"Y": -0.02, "Ge": 0.06, "F1": -0.49, "F2": 0.19, "F3": 0.22, "F4": 0.01, "F5": 0.13, "F6": -0.06, "F7": 0.0}, "reference_band_gap_eV": 6.93, "reference_energy_above_the_crystal_meV_per_atom": 4.5, "reference_structure": {"space_group": "P2_1/m", "cell": {"a": 5.742, "b": 5.548, "c": 7.953, "beta": 103.73}, "sites": [["Y", "2e", 0.1562, 0.25, 0.1983], ["Ge", "2e", 0.317, 0.25, 0.7257], ["F", "2a", 0, 0, 0], ["F", "2e", 0.28, 0.25, 0.4944], ["F", "2e", 0.3708, 0.25, 0.955], ["F", "4f", 0.0935, 0.0158, 0.6998], ["F", "4f", 0.4532, 0.5221, 0.2617]]}}, "structure": {"cell": {"a": 5.806, "b": 5.371, "c": 7.852, "beta": 101.95}, "sites": [["Y", "2a", 0.1629, 0, 0.1879], ["Ge", "2a", 0.3075, 0.0146, 0.7216], ["F", "2a", 0.076, 0.6618, 0.0301], ["F", "2a", 0.0644, 0.8047, 0.7106], ["F", "2a", 0.1122, 0.2795, 0.7065], ["F", "2a", 0.262, 0.0053, 0.4893], ["F", "2a", 0.3616, 0.0275, 0.9551], ["F", "2a", 0.4806, 0.2643, 0.2628], ["F", "2a", 0.4574, 0.7319, 0.2781]], "relaxed_in": "r²SCAN", "starting_structure": "a guess, made by putting other elements into another crystal's structure, and relaxing or resizing it with learned potentials"}, "ground_state": {"method": "r²SCAN", "program": "dft", "energy_above_hull_meV_per_atom": 11, "magnetic_order": "none"}, "notes_on_the_results": {"notes": ["The shifts of the crystal's sites run from the reference to the crystal, and are measured from the mean of the F atoms. The largest shift in any direction is 0.67 Å, of F.", "The path has a gap at every point that was calculated.", "Another reference, in space group P2_1/m, lies 22.9 meV per atom above the crystal. Its unrelaxed path's barrier is 22.9 meV per atom. By that route the polarisation would be 16.7 μC/cm² along −b, since other atoms end in other places, and so more or less charge is carried across the crystal.", "The search went on to far references, which take a large shear, or a shift of over 1.2 Å for some atom or 0.56 Å as a root mean square. Their paths' values are printed only for comparison, since a real crystal may well not switch by so long a route.", "A far one, in space group C222_1, lies 14.1 meV per atom above the crystal. Its unrelaxed path's barrier is 14.9 meV per atom, and it carries 1.2 μC/cm².", "The remaining notes are on the crystal's structure and ground state.", "The crystal lies 11 meV per atom above another structure of this formula, one built by analogy with a form of YPtF₇, in space group P2_1/c."]}, "run_times": {"this_property": ["r²SCAN relaxation, 2 runs (18 atoms, 36 k-points): 7 s (7 steps) and 8 s (6 steps) on 16 vCPUs (Intel Xeon).", "r²SCAN relaxation (18 atoms, 36 k-points, 8 steps): 21 s on 4 vCPUs (Intel Xeon).", "r²SCAN single point, 2 runs (18 atoms, 160 k-points): 7 to 12 s each on 16 vCPUs (Intel Xeon).", "r²SCAN single point (18 atoms, 160 k-points): 37 s on 4 vCPUs (Intel Xeon).", "r²SCAN single point with band energies, 3 runs (18 atoms): from 10 s (36 k-points, bands at 102 k-points) to 12 s (48 k-points, bands at 95 k-points) on 16 vCPUs (Intel Xeon), summing to 33 s.", "r²SCAN single point with band energies, 3 runs (18 atoms): from 14 s (36 k-points, bands at 15 k-points) to 18 s (36 k-points, bands at 16 k-points) on 4 vCPUs (Intel Xeon), summing to 46 s.", "r²SCAN single point with Berry-phase polarisation, 23 runs (18 atoms): from 14 s (100 k-points) to 44 s (5×5×5 k-mesh) on 4 vCPUs (Intel Xeon), summing to 12 min.", "The learned potential PET-OMat, screening of polarisation-switching paths (18 atoms, 6 paths): 38 s on 4 vCPUs (Intel Xeon).", "Together these used 75 vCPU-minutes."]}}